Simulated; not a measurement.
{"formula": "SrLaRh5As2", "space_group": "P4/mmm", "property": "relaxed structure and formation energy", "method": {"name": "r²SCAN", "program": "dft", "known_error": "On compounds other than oxides and halides in our tests, it missed measured formation enthalpies by 0.06 eV per atom and volumes by 1.6% on average. Its competing phases and elements may have used any of our builds. Put on one zero, their energies agreed within 0.13 meV per atom in nine of ten, but about one magnetic run in fifty ended in another state."}, "notes": ["A learned potential took the relaxation's first steps, and DFT finished it. No distortion of lower symmetry was looked for, except any that an order of spins or orbitals brings, so the crystal may be unstable against one.", "The hull is built from a list of measured and predicted phases of these elements, in the same method. Most of those were relaxed by a learned potential and then loosely by DFT, which in a few left the potential's cell as it was.", "In our tests the cohesive energies of 22 transition metals missed by 0.4 eV per atom on average, and a compound carries its elements' errors in proportion.", "The states at the Fermi level are averaged over about 0.1 eV.", "A label such as Rh1 counts that element's sites, in the structure's order.", "Our list of phases has no other structure of this formula, so none was compared."], "values": {"formation_energy_eV_per_atom": -0.747, "energy_above_hull_meV_per_atom": 33, "cohesive_energy_eV_per_atom": 5.04, "band_gap_eV": 0.0, "states_at_fermi_level_per_eV_per_atom": 0.45, "unenhanced_sommerfeld_coefficient_mJ_per_K2_per_mol_of_atoms": 1.06, "density_g_per_cm3": 8.89, "volume_Å3_per_atom": 18.48, "magnetic_order": "none", "dimensions_of_bonding": 3, "is_polar": false, "nearest_neighbours_Å": {"Rh–As": 2.37, "La–Rh": 2.99, "Rh–Rh": 2.99, "Sr–Rh": 3.29}, "neighbours": {"Sr": "8 Rh at 3.29 Å and 8 As at 3.33 Å [distorted SrAs₈ cube]", "La": "12 Rh (8 at 2.99 and 4 at 3.00 Å) [cuboctahedron]", "Rh1": "8 Rh at 2.99 Å, 4 La at 3.00 Å and 2 As at 3.17 Å", "Rh2": "2 As at 2.37 Å (127° apart), 2 La at 2.99 Å, 6 Rh (2 at 2.99 and 4 at 3.00 Å) and 2 Sr at 3.29 Å", "As": "5 Rh (4 at 2.37 and 1 at 3.17 Å) and 4 Sr at 3.33 Å"}, "lowest_mixture_of_other_formulas": [{"formula": "LaRh2As", "space_group": "Cmcm", "share_of_atoms": 0.444, "formation_energy_eV_per_atom": -1.006, "structure_is_by_analogy": true}, {"formula": "SrRhAs", "space_group": "P2_13", "share_of_atoms": 0.333, "formation_energy_eV_per_atom": -0.998, "structure_is_from": "OQMD"}, {"formula": "Rh", "share_of_atoms": 0.222}], "energy_above_that_mixture_meV_per_atom": 33}, "structure": {"cell": {"a": 4.236, "c": 9.269}, "sites": [["Sr", "1a", 0, 0, 0], ["La", "1b", 0, 0, 0.5], ["Rh", "1d", 0.5, 0.5, 0.5], ["Rh", "4i", 0, 0.5, 0.272], ["As", "2h", 0.5, 0.5, 0.1579]], "relaxed_in": "r²SCAN", "before_relaxation": {"source": "a calculated one from the Alexandria database", "space_group": "P4/mmm", "cell": {"a": 4.273, "c": 9.301}, "sites": [["Sr", "1a", 0, 0, 0], ["La", "1b", 0, 0, 0.5], ["Rh", "1d", 0.5, 0.5, 0.5], ["Rh", "4i", 0, 0.5, 0.272], ["As", "2h", 0.5, 0.5, 0.1562]]}}, "notes_on_the_results": {"notes": ["Through its 8 As, Sr shares faces with 4 Sr, and edges with 4 Sr. That count leaves out La and Rh.", "The formation energy is relative to fcc Sr (ferromagnetic in r²SCAN, unlike the real metal; the moments lower that metal by about 8 meV per Sr atom), double hcp La, fcc Rh and black As (not its usual form).", "No lower state came from starting with parallel or opposed spins."]}, "run_times": {"relaxation_and_ground_state": ["The learned potential PET-MAD, first guess at the structure, which DFT may not use (9 atoms): 20 s on 4 vCPUs (Intel Xeon).", "r²SCAN single point, 12 runs: from 7 s (9 atoms, 196 k-points, light settings) to 32 s (18 atoms, 108 k-points, spin-polarised, light settings) on 4 vCPUs (AMD EPYC), summing to 3.3 min.", "r²SCAN single point (18 atoms, 128 k-points, spin-polarised, light settings): 16 s on 16 vCPUs (AMD EPYC).", "r²SCAN relaxation (9 atoms, 216 k-points, 5 steps): 19 s on 4 vCPUs (AMD EPYC).", "r²SCAN single point with band energies (9 atoms, 294 k-points, bands at 144 k-points): 8 s on 16 vCPUs (AMD EPYC).", "Together these used 22 vCPU-minutes."]}}